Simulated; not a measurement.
{"formula": "Pb2Sb2O7", "space_group": "Fd-3m", "property": "magnetic moments under pressure", "method": {"name": "r²SCAN, from cells of slightly less and more volume with the shape and atoms relaxed, at 0 K", "program": "dft", "known_error": "In our tests of r²SCAN on three strongly magnetic metals, the net moment's fall with pressure was within 12% of the measured one in two of them, but three times too small in YFe₂, and in 29 crystals whose d ln m/d ln V was 1 or more, another meta-GGA found no magnetic order in half, and typically differed by a factor of two in the rest."}, "notes": ["The values leave out spin–orbit coupling.", "The remaining notes are on the crystal's structure and ground state.", "Without a U, r²SCAN can turn an insulating oxide or halide with moments into a metal.", "r²SCAN can give a metal moments that are too large, or that the real one lacks, and can choose the wrong order."], "caution": "Some of these results are doubtful; see the notes after them.", "structure": {"origin_choice": 2, "cell": {"a": 10.714}, "sites": [["Pb", "16c", 0, 0, 0], ["Sb", "16d", 0.5, 0.5, 0.5], ["O", "8a", 0.125, 0.125, 0.125], ["O", "48f", 0.4346, 0.125, 0.125]], "relaxed_in": "r²SCAN", "starting_structure": "a calculated one from the Materials Project"}, "values": {"log_moment_slope_with_log_volume": null, "hydrostatic_bulk_modulus_GPa": 156}, "ground_state": {"method": "r²SCAN", "program": "dft", "energy_above_hull_meV_per_atom": 93, "magnetic_order": "ferromagnetic", "kind_of_order_is_decided_in_this_method": false}, "notes_on_the_results": {"notes": ["With 2% less and more volume (steps of 0.02 in ln V), and the shape and atoms relaxed, in the same magnetic order, the pressure changes by +3.27 and −2.96 GPa, which is a bulk modulus of 156 GPa.", "The moments are too weak for a slope, at 0.018 μB per atom. From the squeezed cell to the stretched one, the integral of the spin density's size is 0.017, 0.018 and 0.019 μB per atom.", "Its elastic constants didn't settle whether the structure is mechanically stable, and these results are for it with its symmetry kept.", "The remaining notes are on the crystal's structure and ground state.", "Another structure of this formula, one from the Materials Project in space group Ima2, lies 90 meV per atom below the crystal.", "The magnetic order is undecided, since no order with opposed spins was tried."]}, "run_times": {"this_property": ["r²SCAN relaxation in a fixed cell, 3 runs (22 atoms, 7×7×7 k-mesh, spin-polarised, 3 steps): 21 to 24 s each on 16 vCPUs (AMD EPYC), summing to 66 s."]}}